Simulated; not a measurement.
{"formula": "ErWC2", "space_group": "Pnma", "property": "Seebeck coefficient against doping and temperature", "of": {"carriers": "holes"}, "method": {"name": "Boltzmann equation at a constant relaxation time, on HSE06's bands without spin–orbit coupling, as our own script fitted them to its levels and r²SCAN's", "program": "Our DFT code and BoltzTraP2 26.3.1", "known_error": "In our tests on five undoped semimetals at 300 K, it had the wrong sign in two, and missed the measured coefficients by 8 to 79 μV/K, while it gave another, Fe₂VAl, a false gap of about 1 eV. In later tests with our DFT code on ScAs and WSi₂, whose bands overlap by over 1 eV, it had the right signs, and missed their small coefficients by up to 7 μV/K. Our only test on a doped crystal whose bands overlap by over 0.1 eV in r²SCAN was Cu₃SbSe₄, which is really a semiconductor, and there it missed measured coefficients by up to 370 μV/K. Those tests were with spin–orbit coupling."}, "notes": ["Each mass is that of one parabolic band with as many holes and the same conductivity or Seebeck coefficient. Those are of the holes alone, and count the undoped crystal's own among them.", "The values without an axis are for grains of all orientations side by side.", "While one sign of carrier conducts, the coefficient depends on how the relaxation time changes with energy, and not on its length. The second set of values has scattering in proportion to the density of states, which in doped crystals missed measurements by more, nearly always falling short, and sometimes had the wrong sign. Among undoped semimetals it had the measured sign in CoSi, NbP, NbAs, TaAs and ScAs, but on r²SCAN's bands not in Fe₂VAl.", "Doping only moves the Fermi level in the static crystal's bands, which is crude at 10²¹ per cm³. Phonon drag and polarons are left out, and whether the crystal can be so doped or so heated isn't calculated.", "The remaining notes are on the crystal's structure and ground state.", "Er is calculated as trivalent, with its 4f electrons held in the core, so their moment and levels are left out. Its PAW file is pslibrary's, regenerated with an added f projector that was set by agreement with VASP.", "The ground state's values with spin–orbit coupling are our DFT code's without it, plus the changes that VASP finds in r²SCAN, since our DFT code can't add it with our PAW files that hold 4f electrons in the core."], "caution": "Some of these results are doubtful; see the notes after them.", "values": {"seebeck_coefficient_microvolt_per_K": null}, "structure": {"cell": {"a": 5.68, "b": 3.338, "c": 10.725}, "sites": [["Er", "4c", 0.0866, 0.25, 0.1372], ["W", "4c", 0.4011, 0.25, 0.8891], ["C", "4c", 0.1586, 0.25, 0.7529], ["C", "4c", 0.2259, 0.25, 0.4848]], "relaxed_in": "r²SCAN", "starting_structure": "a calculated one from the Materials Project"}, "ground_state": {"method": "r²SCAN", "program": "our DFT code", "energy_above_hull_meV_per_atom": 0, "magnetic_order_without_4f_moments": "none"}, "notes_on_the_results": {"notes": ["The interpolation misses further points by about 15 meV, which is more than our check allows. So the figures are only a guide, and aren't counted as this crystal's values.", "The bands are r²SCAN's, corrected by a fit to HSE06's own levels at 79 k-points. Near the edges the fit misses a point that is left out of it by about 10 meV, on average.", "The bands have an overlap of 0.96 eV, against an overlap of 0.79 eV in r²SCAN. A narrow gap or an overlap can change much with the method, and these results with it. The 4f electrons of Er are held in the core. That leaves out their moments, which would scatter the carriers, and their levels, which may lie in the gap and trap them.", "Within 0.3 eV of their top, the valence bands have maxima at the zone-boundary point k = (0.5, 0, 0) (one valley, shared by 2 bands), at a point near k = (0.1, 0, 0.31) (4 valleys, 0.18 eV lower) and at the zone-boundary point k = (0.5, 0.5, 0.5) (one valley, shared by 2 bands, 0.26 eV lower). Here k is in the reciprocal axes of the conventional cell. Valleys with a barrier of under 15 meV between them count as one.", "These bands leave out spin–orbit coupling, which our DFT code can't give with the PAW files that we made to hold 4f in the core. It would change the coefficient wherever it splits or moves a band's edge, and may well split the holes', which several bands share. In VASP's r²SCAN, the bands have an overlap of 0.72 eV with it, and an overlap of 0.73 eV without.", "BoltzTraP2 interpolated the bands from 810 k-points that symmetry leaves distinct, and misses further points in and around the overlap by about 15 meV.", "If the real crystal has a gap, even HSE06 may leave it too narrow or closed, since the structure was relaxed without one, which can move the bonds that set it.", "The undoped crystal's own electrons and holes change the coefficient by 10 μV/K or more up to 10²¹ per cm³ at 300 K, up to 10²¹ at 600 K and up to 10²¹ at 900 K, and the second set's often at heavier doping and lower temperature too. Those values, of which some even have their sign reversed, hang on the overlap, and on giving electrons and holes the same relaxation time.", "The undoped values hang on the overlap, and the coefficient above all on the assumption that electrons and holes have the same relaxation time. At 300, 600 and 900 K the two sets disagree even in its sign, so the bands alone don't settle it.", "No doping that was calculated gives the coefficient the carriers' own sign, so they have no power factor."]}, "run_times": {"this_property": ["Our DFT code, r²SCAN single point with band energies, 10 runs (16 atoms, 270 k-points): from 10 s (bands at 12 k-points) to 27 s (bands at 129 k-points) on 16 vCPUs (Intel Xeon), summing to 2.8 min.", "Our DFT code, r²SCAN single point with band energies (16 atoms, 270 k-points, bands at 8 k-points): 22 s on 4 vCPUs (Intel Xeon).", "Gaussian-process model of a hybrid's correction to the bands, 4 runs: 2 s each on 4 vCPUs (AMD EPYC), summing to 8 s.", "Our DFT code, HSE06 single point with band energies, 3 runs (16 atoms, 30 k-points, light settings): from 3.9 min to 8.8 min (both of those: bands at 20 k-points) on 16 vCPUs (Intel Xeon), summing to 21 min.", "BoltzTraP2, band interpolation and Boltzmann transport (16 atoms, 12 bands, 810 irreducible k-points): 24 s on 4 vCPUs (AMD EPYC).", "BoltzTraP2, band interpolation and search for valleys (16 atoms, 12 bands, 810 irreducible k-points): 18 s on 4 vCPUs (AMD EPYC).", "Together these used 6.5 vCPU-hours."]}}